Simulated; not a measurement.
{"formula": "Ba3CaRh2O9", "space_group": "C2/c", "property": "electric field gradients and quadrupole couplings", "method": {"name": "r²SCAN", "program": "dft", "known_error": "In our tests on 74 crystals, none a known magnet or with a U, 83 quadrupole couplings lay typically 10% from the measured ones, but small ones can be far off, and in four salts with nearly degenerate d orbitals Fe's Mössbauer splittings were mostly 1.6 to 3 times too large."}, "notes": ["The gradients are for atoms at rest. Vzz is the tensor's principal value of largest size. A coupling is the size of eQVzz/h, for the isotope's tabulated quadrupole moment Q (Stone, IAEA, INDC(NDS)-0833, 2021). A site's number counts its element's sites in the structure's order.", "The gradients are those of the magnetic state, whose order, uneven filling of the orbitals or slight distortion can give a site a gradient or an asymmetry that the structure's symmetry forbids. Where it makes a site's atoms differ, the largest is given. An NQR line leaves out the hyperfine field of that order, which would split it.", "The remaining notes are on the crystal's structure and ground state.", "Without a U, r²SCAN can turn an insulating oxide or halide with moments into a metal.", "r²SCAN can give a metal moments that are too large, or that the real one lacks, and can choose the wrong order."], "caution": "Some of these results are doubtful; see the notes after them.", "structure": {"cell": {"a": 5.895, "b": 10.191, "c": 14.636, "beta": 91.43}, "sites": [["Ba", "4e", 0, 0.0027, 0.25], ["Ba", "8f", 0.0059, 0.3329, 0.5906], ["Ca", "4a", 0, 0, 0], ["Rh", "8f", 0.0117, 0.334, 0.1587], ["O", "4e", 0, 0.4834, 0.25], ["O", "8f", 0.0222, 0.1775, 0.0887], ["O", "8f", 0.2103, 0.4109, 0.4204], ["O", "8f", 0.223, 0.2599, 0.2572], ["O", "8f", 0.256, 0.4111, 0.0959]], "relaxed_in": "r²SCAN", "starting_structure": "a guess, made by putting other elements into another crystal's structure, and relaxing or resizing it with learned potentials"}, "values": {"sites": {"Ba1": {"Vzz_1e21_V_per_m2": 5.83, "asymmetry": 0.63, "isotope": "137Ba", "quadrupole_coupling_size_MHz": 33.3, "highest_NQR_line_MHz": 17.7}, "Ba2": {"Vzz_1e21_V_per_m2": 4.03, "asymmetry": 0.06, "isotope": "137Ba", "quadrupole_coupling_size_MHz": 23.0, "highest_NQR_line_MHz": 11.5}, "Ca": {"Vzz_1e21_V_per_m2": 0.25, "asymmetry": 0.86, "isotope": "43Ca", "quadrupole_coupling_size_MHz": 0.247, "highest_NQR_line_MHz": 0.049}, "Rh": {"Vzz_1e21_V_per_m2": 4.09, "asymmetry": 0.32}, "O1": {"Vzz_1e21_V_per_m2": -7.48, "asymmetry": 0.03, "Vzz_axis": "at 90° to its shortest bond (to Rh)", "isotope": "17O", "quadrupole_coupling_size_MHz": 4.63, "highest_NQR_line_MHz": 1.39}, "O2": {"Vzz_1e21_V_per_m2": 7.68, "asymmetry": 0.08, "Vzz_axis": "towards a neighbouring Rh", "isotope": "17O", "quadrupole_coupling_size_MHz": 4.75, "highest_NQR_line_MHz": 1.42}, "O3": {"Vzz_1e21_V_per_m2": 7.57, "asymmetry": 0.11, "Vzz_axis": "towards a neighbouring Rh", "isotope": "17O", "quadrupole_coupling_size_MHz": 4.69, "highest_NQR_line_MHz": 1.4}, "O4": {"Vzz_1e21_V_per_m2": -7.48, "asymmetry": 0.04, "Vzz_axis": "at 90° to its shortest bond (to Rh)", "isotope": "17O", "quadrupole_coupling_size_MHz": 4.63, "highest_NQR_line_MHz": 1.39}, "O5": {"Vzz_1e21_V_per_m2": 7.61, "asymmetry": 0.01, "Vzz_axis": "towards a neighbouring Rh", "isotope": "17O", "quadrupole_coupling_size_MHz": 4.71, "highest_NQR_line_MHz": 1.41}}}, "ground_state": {"method": "r²SCAN", "program": "dft", "energy_above_hull_meV_per_atom": 0, "magnetic_order": "ferromagnetic", "kind_of_order_is_decided_in_this_method": false}, "notes_on_the_results": {"notes": ["By Löwdin's projections, O2's p orbital along the axis of Vzz holds 1.50 electrons, and the two across it 1.69 each on average; O3's p orbital along the axis of Vzz holds 1.50 electrons, and the two across it 1.69 each on average; O5's p orbital along the axis of Vzz holds 1.50 electrons, and the two across it 1.69 each on average. These counts move charge from anions to cations, so they compare only between sites with like neighbours, and to about 0.03 electron. In our tests an imbalance of under 0.2 electron followed the gradient poorly.", "At Ba1, Ba2, Ca and Rh, a coarser mesh of k-points may change the gradient by up to a quarter, or by 0.04 × 10²¹ V/m² where it is small.", "Where the asymmetry is near 1, Vzz's sign and axis say little.", "The remaining notes are on the crystal's structure and ground state.", "Learned potentials relaxed some other structures of this formula and put them higher, and DFT didn't calculate them, so one may still be lower.", "The magnetic order is undecided, since the lowest states are too close to rank with confidence.", "The ground state leaves out spin–orbit coupling, which is strong on Rh, and can change or remove the moments, and with them the order and any gap."]}, "run_times": {"this_property": ["r²SCAN single point with electric field gradients, 2 runs (30 atoms, spin-polarised): 63 s (120 k-points) and 1.9 min (252 k-points) on 16 vCPUs (AMD EPYC).", "r²SCAN single point (30 atoms, 240 k-points, spin-polarised): 2.4 min on 16 vCPUs (AMD EPYC).", "Together these used 86 vCPU-minutes."]}}